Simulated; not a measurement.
{"film": "amorphous SiO₂ with one OH group to six Si", "gas": "CO₂", "method": "Plane-wave PAW DFT in VASP 6.6.1, at Γ, in fixed periodic cells with one neutral molecule or atom of the gas. The learned potential PET-MAD-S 1.6, with D3, proposed the sites and paths, and chose the optimiser's steps. Any structure here was then relaxed on r²SCAN+rVV10's own forces, with a cutoff of 400 eV and VASP's standard PAW datasets for most non-metals. Those settings also gave the vibrations, and leave multiple bonds such as N₂'s about 1% too long. Energies are single points at those structures, with more accurate datasets and a cutoff of 600 eV, in r²SCAN+rVV10, rev-vdW-DF2, PBE0-D3(BJ) and r²SCAN. The last lacks long-range dispersion, and any of them may prefer another site or path than the first's. Spin is assumed to be absent. Energies have no zero-point or thermal term, unless they say so.", "cells": "The film is modelled by 5 periodic cells, with no surface, which were chosen from 12 for a low energy and a wide gap. Each was built from chosen groups, with no dangling bond, by Wooten, Winer and Weaire's bond switching on our own rough springs, at a chosen 2.15 g/cm³, so its chemistry is assumed, and a deposited film has more defects. The learned potential PET-MAD-S 1.6 then relaxed each, with or without a brief anneal, and kept whichever of 60 or more local disturbances lowered it, and r²SCAN+rVV10 relaxed it to zero stress. This case tried 5 of them, with their atoms relaxed again in VASP.", "check_against_measurements": "This case has no verdict of its own. r²SCAN+rVV10's medians, with zero-point energy, were compared with measurements by marks that were set beforehand. For He, Ne, H₂, O₂, Ar and N₂ in plain, melt-quenched amorphous SiO₂ they're 0.07 eV from silica glass's heats of solution on average, and five bind too strongly. That passes the mark of 0.1 eV, but is 64% of their mean size, so it shows little more than that they're small. SiO₂ of ordinary density that was built by bond switching does the same.", "known_errors": "These are in r²SCAN+rVV10, with percentages of the values' mean size. A case's cells scatter by 0.12 eV (33%) on average, as a standard deviation, so a median of five is itself rough. In cells of 22 films, nearly all of light elements, eight k-points, relaxing at the final settings, or single points in a second code (our DFT code) each moved the value by at most 0.006 eV (under 2%) on average, as did eight copies of the cell with one molecule, in the learned potential. A harder search from another seed found a site more than 0.05 eV lower in 1 of 30 cells, by 0.38 eV (57% of that one).", "film_alone": {"atoms_in_a_cell": {"Si": 36, "O": 75, "H": 6}, "density_g_per_cm3": 2.19, "median_gap_at_Γ_eV": {"r²SCAN+rVV10": 6.13, "rev-vdW-DF2": 5.36, "PBE0-D3(BJ)": 8.2, "r²SCAN": 6.26}}, "definitions": "A cell's energy of solution is that of moving one molecule or atom from the vacuum to the lowest site found in that cell, and is negative where it binds. The gas has to stay whole, with no new covalent bond, though it may bind to a metal's ion, and H₂O, NH₃, HF and H₂ to any cation. The potential relaxed it from dozens of starts in each cell, and r²SCAN+rVV10 from the lowest few of those. A real film also has rare sites that cells so small lack, which could hold the first of a gas more tightly. The gas's vibrations are harmonic, with the film held. One whose force constant is negative or under 0.05 eV/Å² is listed as soft, and is raised to that wherever it's used. The film's strain energy is that of its atoms as they stand, with the gas taken away, minus the relaxed film's. Two of the film's atoms count as bonded up to 0.33 Å beyond their covalent radii's sum, but not a metal to a metal, Si or Ge, nor two cations that only share an edge. A bond is listed as broken or made only if their distance also changes by more than 0.5 Å.", "cells_with_a_value": 5, "free_gas_in_r²SCAN+rVV10": {"bonds_Å": [1.168, 1.168], "wavenumbers_per_cm": [650, 650, 1350, 2420]}, "median_energy_of_solution_eV": {"r²SCAN+rVV10": -0.53, "rev-vdW-DF2": -0.39, "PBE0-D3(BJ)": -0.42, "r²SCAN": -0.21}, "methods_with_dispersion_agree": {"on_the_sign": true, "spread_eV": 0.14, "as_a_percent_of_r²SCAN+rVV10's": 26}, "r²SCAN+rVV10's_median_with_the_gas's_zero-point_energy_eV": -0.5, "by_cell": {"cell 1": {"energy_above_the_free_gas_eV": {"r²SCAN+rVV10": -0.53, "rev-vdW-DF2": -0.39, "PBE0-D3(BJ)": -0.42, "r²SCAN": -0.21}, "r²SCAN+rVV10": {"zero-point_energy_above_the_free_gas's_eV": 0.03, "gas's_wavenumbers_per_cm": [70, 100, 100, 110, 150, 620, 630, 1360, 2420], "gas's_bonds_Å": [1.165, 1.169], "nearest_contacts_Å": "O···H 1.96, C···O 2.86, O···O 2.87, O···O 2.90, C···O 2.93, O···O 3.00", "gas's_Bader_charge": -0.01, "from_its_centre_to_the_untouched_film's_nearest_atom_Å": 2.85, "film's_largest_move_Å": "H 0.80", "film's_strain_energy_eV": 0.06, "film's_bonds_changed": "none", "gas's_atoms_from_its_centre_Å": "C -0.01 0.01 0.00; O -0.28 -0.73 -0.87; O 0.28 0.73 0.87", "film's_atoms_within_4_Å_of_that_centre": "O -0.66 2.41 -1.42; O -1.22 -1.75 2.00; O 2.84 -1.07 -0.01; O 1.35 -1.79 2.09; H -1.23 -1.59 -2.35; O -3.17 -0.71 0.55; Si 2.78 -1.22 1.60; O -0.10 0.84 -3.51; Si 0.04 -2.47 2.72; O -0.91 3.35 1.22; Si -2.82 -1.59 1.86; Si -0.70 3.66 -0.38; O 1.80 -3.02 -1.33; O -3.27 0.12 -1.92; O 3.09 0.20 2.27; Si -0.80 2.24 -3.04; Si 3.06 -2.01 -1.31"}}, "cell 2": {"energy_above_the_free_gas_eV": {"r²SCAN+rVV10": -0.6, "rev-vdW-DF2": -0.51, "PBE0-D3(BJ)": -0.53, "r²SCAN": -0.3}, "r²SCAN+rVV10": {"zero-point_energy_above_the_free_gas's_eV": 0.02, "gas's_wavenumbers_per_cm": [50, 60, 70, 110, 130, 630, 640, 1350, 2410], "gas's_bonds_Å": [1.167, 1.17], "nearest_contacts_Å": "O···H 2.23, C···O 2.91, O···O 2.92, C···O 2.98, O···O 2.99, O···H 3.10", "gas's_Bader_charge": -0.01, "from_its_centre_to_the_untouched_film's_nearest_atom_Å": 2.92, "film's_largest_move_Å": "H 0.39", "film's_strain_energy_eV": 0.03, "film's_bonds_changed": "none", "gas's_atoms_from_its_centre_Å": "C 0.00 0.00 -0.01; O 1.05 -0.36 0.36; O -1.05 0.36 -0.35", "film's_atoms_within_4_Å_of_that_centre": "O 1.09 -0.34 -2.69; O 1.40 2.49 -0.86; H 1.45 -2.54 0.66; H 2.26 2.38 -0.42; O -0.11 1.92 2.75; O 0.91 -3.28 0.35; O -0.93 -2.06 -2.92; O 2.23 0.78 2.86; Si 0.32 -1.37 -3.67; Si 2.49 0.44 -3.03; O 3.50 0.42 -1.77; O -0.29 2.89 -2.74"}}, "cell 3": {"energy_above_the_free_gas_eV": {"r²SCAN+rVV10": -0.4, "rev-vdW-DF2": -0.31, "PBE0-D3(BJ)": -0.27, "r²SCAN": -0.06}, "r²SCAN+rVV10": {"zero-point_energy_above_the_free_gas's_eV": 0.03, "gas's_wavenumbers_per_cm": [60, 90, 90, 120, 140, 630, 640, 1360, 2410], "gas's_bonds_Å": [1.166, 1.17], "nearest_contacts_Å": "O···O 2.83, O···O 2.84, O···O 2.88, O···O 2.94, C···O 2.99, O···O 3.03", "gas's_Bader_charge": -0.02, "from_its_centre_to_the_untouched_film's_nearest_atom_Å": 3.02, "film's_largest_move_Å": "H 0.98", "film's_strain_energy_eV": 0.06, "film's_bonds_changed": "none", "gas's_atoms_from_its_centre_Å": "C 0.00 0.00 0.00; O 1.15 -0.20 0.01; O -1.15 0.20 -0.01", "film's_atoms_within_4_Å_of_that_centre": "O 0.50 1.57 -2.50; O 0.19 -1.37 2.70; O -1.07 1.01 2.75; O 1.77 2.13 1.84; O -1.63 0.09 -3.04; O -2.64 -1.81 -1.53; Si -0.96 -0.48 3.40; O 2.08 2.82 -0.74; O 2.25 -1.26 -2.65; O -2.34 -2.72 0.91; Si 1.95 2.25 -2.26; Si 1.62 3.30 0.73; Si 1.79 -1.65 2.87; Si -0.86 1.48 -3.39; Si -2.97 -0.47 -2.35; O 2.41 -2.52 1.66; O 2.46 -0.19 2.97; O 1.22 -3.41 -1.35; O 0.08 3.82 0.58; O -3.58 0.68 -1.38; O 3.86 -0.67 -0.71"}}, "cell 4": {"energy_above_the_free_gas_eV": {"r²SCAN+rVV10": -0.53, "rev-vdW-DF2": -0.44, "PBE0-D3(BJ)": -0.46, "r²SCAN": -0.23}, "r²SCAN+rVV10": {"zero-point_energy_above_the_free_gas's_eV": 0.02, "gas's_wavenumbers_per_cm": [60, 60, 80, 100, 110, 630, 640, 1350, 2410], "gas's_bonds_Å": [1.169, 1.169], "nearest_contacts_Å": "O···O 2.99, C···O 3.01, O···O 3.05, O···O 3.09, C···O 3.14, O···O 3.15", "gas's_Bader_charge": -0.02, "from_its_centre_to_the_untouched_film's_nearest_atom_Å": 3.02, "film's_largest_move_Å": "O 0.07", "film's_strain_energy_eV": 0.02, "film's_bonds_changed": "none", "gas's_atoms_from_its_centre_Å": "C 0.00 0.00 0.00; O -0.04 -0.96 0.66; O 0.04 0.96 -0.66", "film's_atoms_within_4_Å_of_that_centre": "O 2.15 -1.36 -1.61; O -3.10 0.21 -0.47; O -0.94 -1.08 -2.85; O 1.25 0.63 3.16; H 3.05 -0.89 1.62; O -2.89 -2.05 0.70; O 2.44 -2.63 0.82; O -1.15 3.34 1.35; O -2.44 2.78 -0.94; Si -3.25 1.47 -1.47; Si -1.39 0.28 -3.61; Si -3.63 -1.33 -0.51; Si 2.83 -2.58 -0.76; O 3.48 -0.06 1.88; O -2.56 1.09 -2.87"}}, "cell 5": {"energy_above_the_free_gas_eV": {"r²SCAN+rVV10": -0.48, "rev-vdW-DF2": -0.31, "PBE0-D3(BJ)": -0.36, "r²SCAN": -0.17}, "r²SCAN+rVV10": {"zero-point_energy_above_the_free_gas's_eV": 0.03, "gas's_wavenumbers_per_cm": [60, 70, 100, 120, 150, 630, 640, 1360, 2420], "gas's_bonds_Å": [1.166, 1.17], "nearest_contacts_Å": "O···H 2.69, C···O 2.83, O···O 2.90, C···H 2.91, O···O 2.91, O···O 2.92", "gas's_Bader_charge": -0.03, "from_its_centre_to_the_untouched_film's_nearest_atom_Å": 2.77, "film's_largest_move_Å": "O 0.13", "film's_strain_energy_eV": 0.04, "film's_bonds_changed": "none", "gas's_atoms_from_its_centre_Å": "C 0.00 -0.01 0.00; O -1.05 0.29 0.42; O 1.05 -0.28 -0.42", "film's_atoms_within_4_Å_of_that_centre": "O -0.75 -2.72 0.27; H -0.58 2.05 -1.97; O 0.65 2.14 1.90; O 0.90 2.74 -0.66; O -1.92 -1.87 -1.85; O -1.26 1.66 -2.54; O 1.71 -0.06 2.82; H -0.60 -3.08 1.16; Si -2.20 -2.60 -0.44; Si 0.83 3.37 0.86; O -3.21 -1.65 0.36; H 3.46 0.89 -0.65; Si 1.43 1.50 3.15; Si 2.33 2.70 -1.45; O -0.11 -1.28 -3.70; O 2.34 -1.64 -2.76; O 3.46 1.87 -0.66"}}}, "run_times": ["r²SCAN+rVV10 relaxation and vibrations of the free gas, in VASP (3 atoms): 608 s on 16 vCPUs (Intel Xeon).", "single points in r²SCAN+rVV10, then rev-vdW-DF2, then r²SCAN, then PBE0-D3(BJ), in VASP, 16 runs (3 to 120 atoms): 222 to 2,188 s each on 16 vCPUs (AMD EPYC, Intel Xeon).", "r²SCAN+rVV10 relaxation of the film alone, in VASP, 9 runs (117 atoms): 204 to 1,001 s each on 16 vCPUs (AMD EPYC, Intel Xeon).", "the search for sites and paths with the learned potential PET-MAD-S 1.6, 5 runs (120 atoms): 4,236 to 10,506 s each on 16 vCPUs (AMD EPYC, Intel Xeon).", "r²SCAN+rVV10 relaxation of the gas at a site, in VASP, 20 runs (120 atoms): 212 to 1,352 s each on 16 vCPUs (AMD EPYC, Intel Xeon).", "r²SCAN+rVV10 search for the saddle at a top, in VASP, 52 runs (120 atoms): 334 to 2,975 s each on 16 vCPUs (AMD EPYC, Intel Xeon).", "r²SCAN+rVV10 relaxations from both sides of the highest top, in VASP, 6 runs (120 atoms): 701 to 1,865 s each on 16 vCPUs (AMD EPYC).", "single points in r²SCAN+rVV10, in VASP, 10 runs (117 atoms): 224 to 457 s each on 16 vCPUs (AMD EPYC, Intel Xeon).", "r²SCAN+rVV10 vibrations of the gas in the held film, in VASP, 10 runs (120 atoms): 925 to 2,498 s each on 16 vCPUs (AMD EPYC, Intel Xeon)."]}